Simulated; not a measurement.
{"formula": "MgSiO3", "space_group": "C2/c", "property": "point defect", "of": {"defect": "F on O's site", "site": ["O", "8f", 0.1222, 0.2521, 0.1579]}, "method": {"name": "HSE06 supercell at one k-point, with the atoms held where r²SCAN left them after a search in PBEsol, and corrected for its size", "program": "VASP 6.6.1, with our DFT code for the band gap and the permittivities, and pydefect 0.10.1 for the correction", "known_error": "Twenty donors' levels were 0.13 eV from measured ones on average, but the eight deeper than 0.1 eV were 0.3 off and the worst 1.2."}, "notes": ["Only the nearest neighbours are listed, so longer bonds may be left out.", "The remaining notes are on the crystal's structure and ground state.", "The gap in r²SCAN is typically 20 to 30% too narrow, by our tests."], "caution": "Some of these results are doubtful; see the notes after them.", "structure": {"cell": {"a": 10.064, "b": 8.719, "c": 5.309, "beta": 112.5}, "sites": [["Mg", "4e", 0, 0.0976, 0.25], ["Mg", "4e", 0, 0.7378, 0.25], ["Si", "8f", 0.2081, 0.4097, 0.2039], ["O", "8f", 0.1183, 0.0931, 0.6647], ["O", "8f", 0.1222, 0.2521, 0.1579], ["O", "8f", 0.1513, 0.4709, 0.8827]], "relaxed_in": "r²SCAN", "starting_structure": "a calculated one from the Materials Project"}, "values": {"host_band_gap_eV": 6.58, "stable_charges": [1, -1], "transition_levels": [{"charges": "+1/-1", "above_valence_band_eV": 5.57, "below_conduction_band_eV": 1.01}]}, "ground_state": {"method": "r²SCAN", "program": "our DFT code", "energy_above_hull_meV_per_atom": 7, "magnetic_order": "none"}, "notes_on_the_results": {"notes": ["Charges from +1 to −1 were calculated, in a supercell of 80 atoms whose images lie 10.1 Å apart. There, at one mean-value k-point, away from Γ, VASP relaxed 13 defect structures with PBEsol, and then, with r²SCAN, the best at each charge that the defect held. A relaxation stops, often at its first step in the second functional, once it is predicted to gain under 4 meV more in the first or 8 meV in the second, and that gain is counted. One that runs out of steps may have up to 50 meV left. The size correction (after Kumagai and Oba) uses a static permittivity of 6.0 to 7.0 by axis. Of three sites it is on the one that is lowest at a charge of +1, by 0.48 and 1.16 eV in PBEsol. Its other charges were started only there, and on another site its levels may differ.", "VASP then ran HSE06 on three of the defect's structures and on the perfect cell, with the atoms held. Those are the states that were stable in r²SCAN or might become so, and the hybrid hasn't tested any other charge. The valence-band top is the perfect cell's highest level, moved by r²SCAN's step from its k-point to the true top, and the gap of 6.6 eV is HSE06's by our DFT code.", "As the Fermi level rises through the gap, the defect's charge goes from +1 to −1. (+1/−1) lies 5.57 eV above the valence-band top and 1.01 eV below the conduction-band bottom. It takes more than one electron at once (negative U), and there the charge 0 lies 0.27 eV higher.", "Counting from the valence-band top, the study from r²SCAN's energies, in the same gap, has (+1/−1) at 5.55 eV.", "At a charge of +1, it has 1 Si at 1.67 Å and 2 Mg at 2.24 Å, where O had 1 Si at 1.59 Å and 2 Mg at 2.01 to 2.04 Å. At a charge of −1, it has 2 Mg at 1.87 to 2.00 Å and 1 Si at 2.13 Å, where O had 1 Si at 1.59 Å and 2 Mg at 2.01 to 2.04 Å, and lies 1.2 Å off the site.", "HSE06 often makes so wide a gap too narrow, by a few tenths of an eV or, in the widest, by over 2 eV, so levels may lie further from one edge or both than is given, and one just inside the true gap may be missed.", "The remaining notes are on the crystal's structure and ground state.", "The crystal lies 7 meV per atom above another structure of this formula, a measured one (COD 1548551) in space group P2_1/c."]}, "run_times": {"this_property": ["Our DFT code, r²SCAN single point (20 atoms, 45 k-points): 10 s on 4 vCPUs (AMD EPYC 7R43).", "Our DFT code, HSE06 single point with band energies (20 atoms, 30 k-points, bands at 1 k-point): 41 s on 16 vCPUs (AMD EPYC).", "Our DFT code, r²SCAN single point with band energies (20 atoms, 100 k-points, bands at 4 k-points): 12 s on 4 vCPUs (AMD EPYC).", "Our DFT code, r²SCAN DFPT Γ-point phonons, permittivity and Born charges with their ground state (20 atoms, 45 k-points, further k-points of its own for the field's response): 2.0 min on 4 vCPUs (Intel Xeon Platinum 8488C).", "pydefect, finite-size charge corrections, 14 runs: 2 to 3 s each on 4 vCPUs, summing to 34 s.", "Its runs, timed or not, include those on the perfect crystal, and the semilocal search for the defect's structures."]}}